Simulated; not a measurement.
{"formula": "Ca2Rh2Ga3Sn", "space_group": "Cm", "property": "surface energy and work function", "of": {"face": "(0 0 1)", "terminations": ["Ga, with CaRh at 1.36 Å beneath it as cut", "Ga, with Ca at 1.25 Å beneath it as cut"]}, "method": {"name": "r²SCAN on a slab", "program": "dft", "known_error": "In our r²SCAN tests, work functions were 0.2 eV too low on average and up to 0.7 (37 faces of 16 crystals), and five elements' mean surface energies within 21% of measurement; compounds' are untested."}, "notes": ["The surface stress is rough: in our test on one face of a metal, it went from 0.8 to 1.9 N/m with the mesh and the thickness.", "The cut breaks 18.1 Ca–Ga (3.10 to 3.16 Å), 9.0 Ga–Ga (2.99 Å), 9.0 Rh–Ga (2.54 Å) and 4.5 Ca–Ca (3.68 Å) bonds per nm², for the two new faces together.", "The slab's two sides differ, so its energy and stress are their means, and any pair of numbers is in the order of the terminations.", "The slab is bare and stoichiometric. A learned potential (PET-OMat) chose its cut and starting positions, from which r²SCAN relaxed it, with its middle held. A reconstruction may have been missed, and no other thickness was tried.", "The values leave out spin–orbit coupling."], "values": {"mean_surface_energy_J_per_m2": 1.12, "work_function_eV": [4.17, 4.01], "mean_tensile_surface_stress_averaged_over_directions_N_per_m": 0.9, "outer_atoms_move_out_from_slab_middle_A": [{"Ga": -0.04}, {"Ga": -0.13}]}, "structure": {"cell": {"a": 10.474, "b": 4.225, "c": 7.151, "beta": 90.23}, "sites": [["Ca", "2a", 0, 0, 0], ["Ca", "2a", 0.1297, 0, 0.5221], ["Rh", "2a", 0.2725, 0, 0.0119], ["Rh", "2a", 0.8475, 0, 0.5263], ["Ga", "2a", 0.4035, 0, 0.7143], ["Ga", "2a", 0.7172, 0, 0.8257], ["Ga", "2a", 0.7204, 0, 0.2098], ["Sn", "2a", 0.4203, 0, 0.3171]], "relaxed_in": "r²SCAN", "starting_structure": "a calculated one from the Open Quantum Materials Database", "slab": {"atoms": 16, "thickness_A": 14.3, "surface_cell": {"a": 4.23, "b": 5.65, "gamma": 112.0}}}, "ground_state": {"method": "r²SCAN", "program": "dft", "energy_above_hull_meV_per_atom": 41, "magnetic_order": "none"}, "notes_on_the_results": {"notes": ["Another cut of this face gives 1.08 J/m², as the mean of its two sides."]}, "run_times": {"this_property": ["The learned potential PET-OMat, first guess at the structure, which DFT may not use (8 atoms): 12 s on 4 vCPUs (AMD EPYC).", "The learned potential PET-OMat, screening and relaxations of candidate slabs, 3 runs (at most 112 atoms): from 38 s (1 face) to 4.8 min (14 faces) on 16 vCPUs, summing to 6.5 min.", "r²SCAN relaxation in a fixed cell, 4 runs (cell with vacuum): from 23 s (16 atoms, 81 k-points, 6 steps) to 2.1 min (40 atoms, 24 k-points, 7 steps) on 16 vCPUs, summing to 3.9 min.", "r²SCAN single point, 7 runs: from 15 s (8 atoms, 1,352 k-points) to 2.2 min (40 atoms, 48 k-points, cell with vacuum) on 16 vCPUs, summing to 7.7 min.", "Together these used 4.8 vCPU-hours.", "These runs were for 4 cuts of its faces together."]}}